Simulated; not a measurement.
{"formula": "Ag2CuF5", "space_group": "Pbam", "property": "electric field gradients and quadrupole couplings", "method": {"name": "r²SCAN+U (U = 3 eV on Cu)", "program": "dft", "known_error": "In our tests on 74 crystals, none a known magnet or with a U, 83 quadrupole couplings lay typically 10% from the measured ones, but small ones can be far off, and in four salts with nearly degenerate d orbitals Fe's Mössbauer splittings were mostly 1.6 to 3 times too large."}, "notes": ["The gradients are for atoms at rest. Vzz is the tensor's principal value of largest size. A coupling is the size of eQVzz/h, for the isotope's tabulated quadrupole moment Q (Stone, IAEA, INDC(NDS)-0833, 2021). A site's number counts its element's sites in the structure's order.", "The gradients are those of the magnetic state, whose order, uneven filling of the orbitals or slight distortion can give a site a gradient or an asymmetry that the structure's symmetry forbids. Where it makes a site's atoms differ, the largest is given. An NQR line leaves out the hyperfine field of that order, which would split it.", "The remaining notes are on the crystal's structure and ground state.", "r²SCAN+U can choose the wrong magnetic order, or give one to a crystal that really has none."], "caution": "Some of these results are doubtful; see the notes after them.", "structure": {"cell": {"a": 6.45, "b": 9.27, "c": 3.245}, "sites": [["Ag", "4g", 0.0222, 0.3283, 0], ["Cu", "2b", 0, 0, 0.5], ["F", "2d", 0, 0.5, 0.5], ["F", "4g", 0.1626, 0.0837, 0], ["F", "4h", 0.1478, 0.8225, 0.5]], "relaxed_in": "r²SCAN+U (U = 3 eV on Cu)", "starting_structure": "a calculated one from the Alexandria database"}, "values": {"sites": {"Ag": {"Vzz_1e21_V_per_m2": -10.4, "asymmetry": 0.23}, "Cu": {"Vzz_1e21_V_per_m2": 26.0, "asymmetry": 0.24, "Vzz_axis": "towards a neighbouring F", "isotope": "63Cu", "quadrupole_coupling_size_MHz": 138, "highest_NQR_line_MHz": 69.8}, "F1": {"Vzz_1e21_V_per_m2": -13.3, "asymmetry": 0.14}, "F2": {"Vzz_1e21_V_per_m2": -3.92, "asymmetry": 0.39}, "F3": {"Vzz_1e21_V_per_m2": 5.05, "asymmetry": 0.38}}}, "ground_state": {"method": "r²SCAN+U", "program": "dft", "energy_above_hull_meV_per_atom": 42, "magnetic_order": "ferromagnetic"}, "notes_on_the_results": {"notes": ["By Löwdin's projections, Cu's d orbitals hold 9.12 electrons, and dxy + dx²−y² − (dxz + dyz)/2 − dz² is +0.73, with z along the axis of Vzz. These counts move charge from anions to cations, so they compare only between sites with like neighbours, and to about 0.03 electron. A positive imbalance makes Vzz more positive, but uneven p orbitals, which aren't counted, often outweigh it.", "At Ag, F1, F2 and F3, a coarser mesh of k-points may change the gradient by up to a quarter, or by 0.04 × 10²¹ V/m² where it is small.", "The remaining notes are on the crystal's structure and ground state.", "The electrons with a U may settle in several states, and this is the lowest that a search found in this cell.", "The crystal comes out as a metal with its U, which suits insulators: a U favours moments, and an order of charges or orbitals that would open a gap can be missed."]}, "run_times": {"this_property": ["r²SCAN+U single point with electric field gradients, 2 runs (16 atoms, spin-polarised): 46 s (440 k-points) and 68 s (980 k-points) on 16 vCPUs (AMD EPYC).", "r²SCAN+U single point (16 atoms, 480 k-points, spin-polarised): 61 s on 16 vCPUs (AMD EPYC).", "Together these used 47 vCPU-minutes."]}}